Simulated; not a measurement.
{"formula": "InGa2F9", "space_group": "P321", "property": "effective masses", "method": {"name": "r²SCAN without spin–orbit coupling or phonons, as the bare bands' conductivity masses, averaged over each edge's carriers at 300 K", "program": "The DFT code and BoltzTraP2 26.3.1", "known_error": "We have no test on bands as narrow as its holes', whose masses depend strongly on the functional, and whose real carriers often hop as small polarons, while in our tests the electrons' masses of 12 semiconductors were 8% off HSE06's."}, "notes": ["A carrier's mass is the harmonic mean over directions.", "The distance to the next band is the least at one k-point, among the states within 0.1 eV of the edge.", "The remaining notes are on the crystal's structure and ground state.", "The gap of a halide in r²SCAN is typically 25 to 35% too narrow, by our tests."], "values": {"electron_mass_mₑ": 0.53, "electron_masses_by_direction_mₑ": {"in the ab plane": 0.55, "along c": 0.49}, "electron_density_of_states_mass_mₑ": 0.52, "effective_density_of_conduction_states_at_300_K_per_cm3": 9.5e+18, "conduction_bottom_at": "Γ", "distance_to_the_next_conduction_band_eV": 3.37, "hole_mass_mₑ": 7.2, "hole_masses_by_direction_mₑ": {"in the ab plane": 8.1, "along c": 5.9}, "hole_density_of_states_mass_mₑ": 10, "effective_density_of_valence_states_at_300_K_per_cm3": 8e+20, "valence_top_at": "A", "distance_to_the_next_valence_band_eV": 0.0}, "structure": {"cell": {"a": 5.001, "c": 7.007}, "sites": [["In", "1a", 0, 0, 0], ["Ga", "2d", "1/3", "2/3", 0.3469], ["F", "3f", 0.6174, 0, 0.5], ["F", "6g", 0.0504, 0.3457, 0.1871]], "relaxed_in": "r²SCAN", "starting_structure": "a calculated one, made by putting other elements into a structure from the Materials Project or the Crystallography Open Database and relaxing it with the learned potential PET-OMat"}, "ground_state": {"method": "r²SCAN", "program": "dft", "energy_above_hull_meV_per_atom": 25, "magnetic_order": "none"}, "notes_on_the_results": {"notes": ["Two bands meet at the valence top."]}, "run_times": {"this_property": ["r²SCAN single point with band energies, 4 runs (12 atoms, 72 k-points): from 7 s (bands at 1 k-point) to 22 s (bands at 116 k-points) on 4 vCPUs (AMD EPYC), summing to 55 s.", "r²SCAN single point with band energies, 2 runs (12 atoms, 72 k-points, bands at 320 k-points): 9 to 12 s each on 16 vCPUs (AMD EPYC).", "BoltzTraP2, band interpolation and Boltzmann transport (12 atoms, 8 bands, 169 irreducible k-points): 10 s on 4 vCPUs (AMD EPYC).", "Together these used 9.9 vCPU-minutes."]}}